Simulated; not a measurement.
{"formula": "Lu4C7", "space_group": "P2_1/c", "property": "orbital make-up of the electronic states", "method": {"name": "r²SCAN, with Löwdin's projections of the states", "program": "our DFT code", "known_error": "In our tests on 61 crystals, our DFT code and VASP agreed within 0.05 eV on a centre and 1 point on a share nine times in ten, but another choice of orbitals often changes a share by 10 to 60% of itself, and typically moves a centre by 0.1 eV, or by 0.3 for an early metal's d and 0.7 for a metal's p."}, "notes": ["Our DFT code projects the states on free atoms' orbitals, made orthogonal by Löwdin's method, and our own script averages over energy, so counts and shares are approximate.", "A shell's centre is the mean energy of the middle 80% of its filled states, over all its element's atoms, and its marks are the means around their 10% and 90% points. Its count includes its share of the bonds, so a formally empty shell has one too.", "Energies are from the Fermi level, and states are counted down to −12 eV, or −17 for Lu 5d and C 2p. A shell may have gaps between its marks, so its centre is a mean and needn't be a level. Weight in a distant band can pull a mark far out, and the centre too.", "Densities of states are of both spins, and are converged to about 5%, except beside narrow peaks and in dips. Those at the Fermi level are averaged over about 0.1 eV, so beside a steep edge they take in its tail.", "The rest of the states lies in shells that aren't named, such as most elements' outer s, or in no orbital, as between the atoms. Most metals' empty p shells aren't projected on, so their neighbours' counts and shares take in part of that weight.", "The d shell of Lu is wide enough to take in part of the neighbours' states, so its weight in the filled states and at the Fermi level can be too high.", "r²SCAN puts Lu's filled 4f levels too high, so their centre is too shallow.", "These states are calculated without spin–orbit coupling, which would split Lu 4f."], "structure": {"cell": {"a": 3.59, "b": 13.467, "c": 6.269, "beta": 105.35}, "sites": [["Lu", "4e", 0.0589, 0.1596, 0.1603], ["Lu", "4e", 0.366, 0.0544, 0.7398], ["C", "2a", 0, 0, 0], ["C", "4e", 0.2676, 0.6038, 0.0499], ["C", "4e", 0.3766, 0.6978, 0.0446], ["C", "4e", 0.4641, 0.2136, 0.9244]], "relaxed_in": "r²SCAN", "starting_structure": "a calculated one from the Materials Project"}, "values": {"filled_shells": {"Lu 5d": {"electrons_per_atom": 1.8, "centre_eV": -3.78, "lower_mark_eV": -10.5, "upper_mark_eV": -1.1}, "Lu 4f": {"electrons_per_atom": 14.0, "centre_eV": -4.22, "lower_mark_eV": -4.4, "upper_mark_eV": -4.1}, "C 2p": {"electrons_per_atom": 3.2, "centre_eV": -4.33, "lower_mark_eV": -10.7, "upper_mark_eV": -1.1}}, "states_at_the_fermi_level_per_eV_per_atom": 0.02, "mean_states_per_eV_per_atom_in_ranges_from_the_fermi_level": {"−1.5 to 0 eV": 0.33, "−0.3 to 0 eV": 0.024, "0 to 0.3 eV": 0.018, "0 to 1.5 eV": 0.12}, "shares_at_the_fermi_level_percent": {"C 2p": 55, "Lu 5d": 40, "Lu 4f": 2, "the rest": 3}, "states_at_the_fermi_level_per_eV_per_atom_of_its_element": {"Lu 5d": 0.023, "Lu 4f": 0.001, "C 2p": 0.018}}, "ground_state": {"method": "r²SCAN", "program": "our DFT code", "energy_above_hull_meV_per_atom": 0, "magnetic_order": "none"}, "notes_on_the_results": {"notes": ["Within 1.5 eV of the Fermi level the density of states, per eV and atom and averaged over about 0.1 eV, is highest (0.76) at the lower end of that range. Within 1.5 eV of the Fermi level it is lowest (0.016) at +0.05 eV."]}, "run_times": {"this_property": ["Our DFT code, r²SCAN single point with density of states (22 atoms, 180 k-points, 1,045-point k-mesh for the density of states): 98 s on 16 vCPUs (AMD EPYC)."]}}